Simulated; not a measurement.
{"formula": "SrLuCuSe2S", "space_group": "Cmcm", "property": "refractive index and optical absorption", "method": {"name": "r²SCAN by independent particles, moved to HSE06's gap, without excitons, local fields, phonons or spin–orbit coupling", "program": "dft", "known_error": "In our tests on 54 crystals with direct gaps over 1.2 eV, it missed the refractive index measured below the gap by 3% on average, while Abbe numbers were about a quarter too high, and absorption near the edge was often only half the measured."}, "notes": ["The onsets share the error of HSE06's gap. In our tests on 80 compounds of Cu or Ag, HSE06 missed the measured gap by 0.35 eV on average, and was usually too narrow.", "Coordinates of k are in the reciprocal axes of the conventional cell.", "The remaining notes are on the crystal's structure and ground state.", "r²SCAN puts Cu's and Ag's filled d levels too high, so such a compound's gap is typically 0.6 to 1.1 eV too narrow, and can close."], "values": {"refractive_index_at_long_wavelengths": 2.53, "electronic_permittivity": 6.39, "refractive_index_at_589_nm": 2.69, "refractive_index_at_589_nm_by_polarisation": {"along a": 2.73, "along b": 2.66, "along c": 2.69}, "birefringence_at_long_wavelengths": 0.058, "birefringence_at_589_nm": 0.067, "abbe_number": null, "onset_of_direct_absorption_at_1_per_μm_eV": 2.81, "onset_above_band_gap_eV": 0.84, "onset_of_direct_absorption_at_10_per_μm_eV": 3.82, "direct_absorption_at_589_nm_per_μm": 0, "efficiency_of_an_ideal_solar_cell_0.5_μm_thick_by_direct_absorption_percent": 6.1}, "structure": {"cell": {"a": 3.998, "b": 13.377, "c": 10.133}, "sites": [["Sr", "4c", 0, 0.2612, 0.25], ["Lu", "4a", 0, 0, 0], ["Cu", "4c", 0, 0.5254, 0.25], ["Se", "8f", 0, 0.3604, 0.5616], ["S", "4c", 0, 0.9303, 0.25]], "relaxed_in": "r²SCAN", "starting_structure": "a calculated one from the Open Quantum Materials Database"}, "ground_state": {"method": "r²SCAN", "program": "dft", "energy_above_hull_meV_per_atom": 0, "magnetic_order": "none"}, "notes_on_the_results": {"notes": ["Every transition is moved up by 0.69 eV, which makes the least direct gap 2.34 eV, as in HSE06. The band gap in HSE06 is 1.97 eV, and without phonons nothing is absorbed between the two.", "The transition across r²SCAN's least direct gap, at the zone-boundary point k = (0, 1, 0), is forbidden or nearly so: its Kane energy 2|p|²/m is under 0.01 eV. The first transition at that point whose mean Kane energy is 1 eV or more lies 1.66 eV higher.", "Direct absorption that is under 1 per μm, but can still matter in a thick piece, begins at the least direct gap of 2.34 eV.", "Some polarisation reaches 1 per μm at 2.79 eV, and at 3.11 eV all of them do, a spread of 0.31 eV. By axis, it is first reached at 2.80 eV along a, 2.79 eV along b and 3.11 eV along c.", "Up to 9 eV, the mean ε₂, smoothed by 0.1 eV, has peaks of 11 at 4.6 eV and 8.1 at 7.9 eV.", "The mean index rises by 0.1553 from 656 to 486 nm, for an Abbe number of 10.9, which doesn't count, since the crystal absorbs at or near those wavelengths.", "Sunlight (AM1.5G) offers 15.2 mA/cm² above the band gap of 1.97 eV, of which a film 500 nm thick on a mirror, with no reflection at its front, absorbs 4.0 by direct transitions. With only the radiative loss of a perfect absorber with that gap, a film's efficiency would be 6.1%. With so indirect a gap a real film also absorbs with a phonon's help, as silicon does, and could be far more efficient."]}, "run_times": {"this_property": ["HSE06 single point with band energies (12 atoms, 81 k-points, bands at 5 k-points): 37 s on 16 vCPUs (AMD EPYC).", "r²SCAN single point with independent-particle optics (12 atoms, 80 k-points, 40-point k-mesh for the optics, 163 bands, k·p interpolation between the k-points): 55 s on 4 vCPUs (AMD EPYC).", "r²SCAN single point with independent-particle optics (12 atoms, 80 k-points, 1 k-point for the optics, 41 empty bands): 17 s on 4 vCPUs (AMD EPYC).", "Together these used 15 vCPU-minutes."]}}